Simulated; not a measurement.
{"material": "amorphous Si₅₁H₃₁N₁₈ at 1.898 g/cm³", "family": "covalent amorphous films", "design": {"base": "Si", "second": "N", "second_percent": 18, "third": "H", "third_percent": 31, "fourth": null, "fourth_percent": 0, "packing": 81}, "nominal_atomic_percent": {"H": 31.0, "N": 18.0, "Si": 51.0}, "method": "One cell of this glass, which learned potentials quenched from the melt and DFT then relaxed. One cell's values scatter about the glass's. Springs hindered gas molecules from forming while it was hot, and where there is Si they also hinder any O from bonding to C or H. The density is an input. So fast a quench leaves far more dangling bonds than a real film has, and the composition may really crystallise or unmix. VASP then calculated the cells in r²SCAN+rVV10 at one k-point, without spin. A cell counts as relaxed if no force is over 0.15 eV/Å. A learned potential proposes how the ions follow a strain or a field, and directions in which it slides are pinned. That can leave one cell's modulus a fifth too high. The moduli are Voigt's averages, an upper bound. Neighbours are counted within 0.4 Å of the sum of their covalent radii but not across four-membered rings, and their means are over the atoms other than hydrogen. The mean bond length averages each kind of bond's median, and leaves out bonds to hydrogen. The formation energy is from the elements' crystals and molecules, whose runs had their own cutoff and k-meshes, with no correction. The electrons' responses are plain r²SCAN's. The spectrum is of independent electrons on a finer mesh, with the empty bands raised by HSE06's shift. The index is at 633 nm, from ε∞ in a finite field, with that spectrum's dispersion. A defect's absorption can pull a cell's index below √ε∞.", "check_against_measurements": {"summary": "Against measurements on deposited films, at their measured densities, this method's mean error, and its root-mean-square error in a change, were: Young's modulus 15% high and 31% (9 cases, and 4 with no value); index 31% high and 76% (10 cases, and 7 with no value); dielectric constant κ 4% low and 23% (13 cases, and 1 with no value). Over amorphous materials of all sorts, they were 1% high and 2% for 50 bond lengths, and 1% high and 13% for 53 coordination numbers. The index did no better than predicting no change. No formation energy or thermal conductivity was compared.", "properties": {"Young's modulus": {"bar": "missed, with an error in a change of 31%, against a bar of 22% and 143% for predicting no change", "least_change_taken_as_resolved": "37%"}, "dielectric constant κ": {"bar": "missed, with an error in a change of 23%, against a bar of 15% and 40% for predicting no change", "least_change_taken_as_resolved": "27%"}, "mean bond length": {"bar": "missed, with an error in a change of 2.7% among films, against a bar of 2% and 22% for predicting no change", "least_change_taken_as_resolved": "4%"}, "mean coordination number": {"bar": "missed, with an error in a change of 13% (15% among films), against a bar of 10% and 69% for predicting no change", "least_change_taken_as_resolved": "17%"}}, "failed": {"refractive index": "an error in a change of 76%, against a bar of 3.5% and 18% for predicting no change"}}, "atoms_in_the_cell": {"H": 39, "N": 23, "Si": 64}, "density_g_per_cm3": 1.898, "youngs_modulus_gpa": 63.021, "mean_coordination": 3.724, "mean_bond_length_angstrom": 2.093, "formation_energy_ev_per_atom": -0.19, "pressure_gpa": 0.382, "refractive_index": 2.842, "bulk_modulus_gpa": 39.994, "shear_modulus_gpa": 25.466, "electronic_dielectric_constant": 6.402, "hse06_gap_between_levels_at_gamma_ev": 1.326, "failures": ["It gave no ions' response. The learned potential, which proposes the ions' moves, kept sliding into other minima."], "structure_from_the_learned_potential": {"cubic_cell_side_angstrom": 12.361, "positions_angstrom": {"H": [[0.461, 9.628, 9.212], [0.729, 2.585, 7.407], [6.589, 11.16, 1.861], [4.034, 10.898, 11.482], [6.927, 12.153, 12.214], [5.493, 8.658, 4.368], [8.794, 6.309, 1.775], [7.78, 4.941, 0.115], [3.594, 4.731, 0.5], [4.832, 8.558, 10.169], [2.939, 7.616, 8.58], [6.53, 0.475, 9.951], [0.851, 0.607, 9.309], [4.847, 11.268, 4.609], [6.939, 8.714, 3.582], [7.503, 7.416, 5.521], [6.127, 9.683, 0.205], [5.439, 12.097, 6.971], [5.641, 6.094, 0.029], [6.107, 1.51, 1.377], [4.905, 7.509, 0.392], [3.971, 4.401, 8.322], [1.934, 10.937, 10.368], [3.636, 2.084, 9.4], [1.744, 8.284, 10.833], [10.411, 5.887, 11.628], [8.577, 3.716, 1.155], [10.884, 2.769, 12.279], [4.407, 12.227, 1.508], [10.952, 6.683, 9.035], [0.455, 6.244, 10.472], [3.435, 9.822, 7.92], [7.034, 10.385, 10.486], [6.889, 5.52, 7.086], [3.003, 7.443, 3.095], [2.654, 6.216, 6.614], [2.799, 2.915, 11.444], [3.705, 0.981, 8.023], [7.274, 5.185, 4.585]], "N": [[2.347, 0.32, 12.33], [9.867, 6.741, 11.539], [1.095, 4.889, 8.333], [2.993, 5.69, 10.398], [7.547, 5.103, 11.497], [12.13, 8.162, 0.269], [4.783, 1.231, 11.646], [6.076, 9.214, 3.757], [1.928, 7.536, 8.646], [4.919, 6.751, 12.064], [10.057, 2.318, 11.89], [5.081, 3.844, 10.702], [7.203, 7.841, 11.082], [7.196, 3.791, 9.029], [8.584, 1.205, 1.725], [8.369, 6.352, 9.156], [5.629, 6.156, 9.337], [0.398, 7.239, 2.731], [2.565, 9.879, 7.404], [1.992, 9.888, 0.427], [6.677, 11.707, 2.71], [2.28, 6.981, 0.629], [7.351, 2.33, 11.624]], "Si": [[11.974, 10.81, 4.881], [6.301, 2.584, 4.157], [9.704, 6.999, 8.267], [10.734, 8.233, 11.642], [8.886, 11.194, 7.547], [1.489, 5.3, 6.645], [0.194, 1.693, 10.101], [0.778, 1.728, 4.963], [0.35, 12.353, 6.472], [1.071, 10.417, 1.843], [8.237, 6.279, 4.899], [2.246, 3.514, 5.311], [5.663, 7.397, 10.514], [1.825, 11.035, 3.949], [10.413, 1.08, 10.71], [12.017, 8.621, 1.979], [1.241, 8.917, 7.896], [9.974, 2.152, 5.682], [9.022, 0.757, 8.915], [4.38, 4.981, 9.608], [7.976, 11.713, 5.497], [7.675, 1.783, 5.833], [4.128, 0.407, 6.728], [12.015, 4.003, 2.619], [8.318, 6.52, 10.861], [2.646, 2.521, 1.889], [9.366, 6.971, 2.982], [11.89, 12.11, 1.088], [1.979, 6.662, 2.351], [1.534, 6.069, 9.494], [6.979, 1.04, 2.49], [7.29, 9.489, 11.643], [0.881, 1.301, 0.011], [10.15, 9.291, 7.944], [10.256, 3.67, 7.403], [7.054, 5.459, 8.536], [6.211, 10.89, 4.152], [0.885, 3.601, 0.614], [4.123, 1.944, 4.952], [8.181, 2.722, 8.029], [3.254, 5.919, 12.092], [11.978, 6.505, 5.681], [10.57, 0.455, 7.184], [6.428, 0.886, 11.371], [3.819, 0.931, 0.672], [9.329, 9.821, 0.255], [11.881, 8.865, 6.301], [2.445, 0.93, 3.597], [9.943, 5.726, 6.413], [1.439, 8.332, 12.255], [10.77, 11.331, 11.578], [6.836, 3.71, 10.729], [1.986, 4.387, 3.128], [11.562, 6.168, 3.406], [9.788, 11.136, 3.963], [0.087, 3.434, 8.44], [8.63, 2.405, 0.464], [9.787, 9.239, 2.502], [10.089, 0.551, 2.426], [2.422, 11.233, 6.315], [2.579, 11.089, 11.688], [4.027, 2.478, 10.761], [11.3, 9.703, 9.934], [11.202, 2.149, 3.754]]}}, "structure_relaxed_by_dft": {"cubic_cell_side_angstrom": 12.361, "positions_angstrom": {"H": [[0.45, 9.624, 9.245], [0.624, 2.581, 7.393], [6.656, 11.254, 1.813], [4.062, 10.879, 11.518], [6.993, 12.164, 12.235], [5.507, 8.641, 4.107], [8.736, 6.321, 1.84], [7.745, 4.948, 0.124], [3.643, 4.704, 0.584], [4.759, 8.546, 10.236], [2.88, 7.614, 8.723], [6.519, 0.542, 9.988], [0.756, 0.502, 9.099], [4.813, 11.167, 4.493], [7.059, 8.73, 3.542], [7.6, 7.537, 5.609], [6.11, 9.785, 0.129], [5.456, 11.945, 6.864], [5.586, 6.049, 0.07], [6.162, 1.559, 1.371], [4.855, 7.469, 0.441], [3.916, 4.417, 8.331], [1.949, 10.973, 10.38], [3.754, 1.946, 9.379], [1.786, 8.25, 10.851], [10.388, 5.883, 11.565], [8.748, 3.785, 1.071], [10.939, 2.761, 12.145], [4.415, 12.331, 1.637], [10.95, 6.694, 9.052], [0.407, 6.227, 10.565], [3.448, 9.677, 7.789], [7.131, 10.394, 10.412], [6.839, 5.568, 7.093], [2.974, 7.599, 3.121], [2.633, 6.222, 6.672], [2.752, 2.859, 11.324], [3.834, 0.853, 8.036], [7.225, 5.318, 4.668]], "N": [[2.375, 0.324, 12.361], [9.848, 6.748, 11.543], [1.034, 4.872, 8.384], [2.955, 5.662, 10.443], [7.519, 5.115, 11.505], [12.126, 8.167, 0.282], [4.802, 1.249, 11.731], [6.182, 9.23, 3.635], [1.867, 7.501, 8.701], [4.874, 6.718, 12.105], [10.095, 2.286, 11.815], [5.064, 3.811, 10.693], [7.167, 7.852, 11.105], [7.175, 3.804, 9.031], [8.635, 1.272, 1.723], [8.337, 6.368, 9.174], [5.6, 6.147, 9.389], [0.381, 7.268, 2.762], [2.537, 9.796, 7.354], [1.978, 9.897, 0.432], [6.732, 11.774, 2.686], [2.265, 6.97, 0.688], [7.365, 2.365, 11.658]], "Si": [[11.954, 10.811, 4.867], [6.294, 2.717, 4.123], [9.691, 6.985, 8.288], [10.741, 8.228, 11.644], [8.804, 11.143, 7.535], [1.488, 5.27, 6.699], [0.248, 1.568, 10.026], [0.789, 1.716, 4.988], [0.334, 12.333, 6.483], [1.067, 10.441, 1.846], [8.254, 6.358, 4.966], [2.285, 3.481, 5.42], [5.616, 7.387, 10.57], [1.82, 11.103, 3.921], [10.429, 1.038, 10.64], [12.012, 8.643, 1.989], [1.225, 8.838, 7.855], [9.953, 2.163, 5.649], [9.003, 0.747, 8.868], [4.343, 4.97, 9.633], [7.921, 11.722, 5.489], [7.645, 1.78, 5.784], [4.169, 0.327, 6.691], [12.171, 4.005, 2.615], [8.284, 6.536, 10.884], [2.622, 2.651, 1.884], [9.377, 6.984, 3.016], [11.906, 12.14, 1.055], [1.99, 6.714, 2.431], [1.475, 6.031, 9.567], [7.019, 1.114, 2.5], [7.285, 9.518, 11.605], [0.892, 1.299, 12.275], [10.115, 9.271, 7.928], [10.215, 3.627, 7.427], [7.018, 5.477, 8.548], [6.221, 10.897, 4.077], [0.909, 3.584, 0.501], [4.161, 1.919, 4.961], [8.118, 2.706, 8.01], [3.187, 5.847, 12.156], [11.976, 6.439, 5.687], [10.507, 0.395, 7.099], [6.443, 0.91, 11.427], [3.804, 0.991, 0.755], [9.316, 9.82, 0.251], [11.84, 8.82, 6.283], [2.45, 0.975, 3.577], [9.938, 5.692, 6.448], [1.452, 8.325, 12.275], [10.767, 11.31, 11.573], [6.819, 3.72, 10.742], [2.07, 4.431, 3.278], [11.572, 6.127, 3.395], [9.77, 11.168, 3.954], [0.039, 3.403, 8.484], [8.704, 2.446, 0.431], [9.781, 9.261, 2.493], [10.13, 0.589, 2.425], [2.409, 11.205, 6.307], [2.605, 11.102, 11.708], [4.04, 2.417, 10.747], [11.314, 9.686, 9.909], [11.238, 2.205, 3.75]]}}, "run_times": ["melt and quenches on learned NEPs in LAMMPS, and an anneal on PET-MAD-S 1.6, 6 runs (126 to 131 atoms): 3,127 to 6,322 s each on 4 vCPUs (AMD EPYC, Intel Xeon).", "r²SCAN+rVV10 relaxation in VASP, 6 runs (126 to 131 atoms): 520 to 3,075 s each on 16 vCPUs (AMD EPYC).", "r²SCAN response to a field in VASP, 4 runs (126 to 131 atoms): 1,067 to 3,560 s each on 16 vCPUs (AMD EPYC, Intel Xeon).", "r²SCAN+rVV10 force constants in VASP, 3 runs (126 to 131 atoms): 859 to 1,040 s each on 16 vCPUs (AMD EPYC).", "r²SCAN+rVV10 elastic constants in VASP, 6 runs (126 to 131 atoms): 922 to 2,237 s each on 16 vCPUs (AMD EPYC, Intel Xeon).", "HSE06 levels in VASP, 4 runs (126 to 131 atoms): 145 to 156 s each on 16 vCPUs (AMD EPYC).", "r²SCAN optical spectrum in VASP, 4 runs (126 to 131 atoms): 473 to 676 s each on 16 vCPUs (AMD EPYC, Intel Xeon).", "r²SCAN+rVV10 force constants in VASP, with no result: 388 s on 16 vCPUs (Intel Xeon)."]}